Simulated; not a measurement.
{"formula": "LiRhPdIn", "space_group": "F-43m", "property": "orbital make-up of the electronic states", "method": {"name": "r²SCAN, with Löwdin's projections of the states", "program": "our DFT code", "known_error": "In our tests on 61 crystals, our DFT code and VASP agreed within 0.05 eV on a centre and 1 point on a share nine times in ten, but another choice of orbitals often changes a share by 10 to 60% of itself, and typically moves a centre by 0.1 eV, or by 0.3 for an early metal's d and 0.7 for a metal's p."}, "notes": ["Our DFT code projects the states on free atoms' orbitals, made orthogonal by Löwdin's method, and our own script averages over energy, so counts and shares are approximate.", "A shell's centre is the mean energy of the middle 80% of its filled states, over all its element's atoms, and its marks are the means around their 10% and 90% points. Its count includes its share of the bonds, so a formally empty shell has one too.", "Energies are from the Fermi level, and states are counted down to −12 eV, or −17 for In 5s and In 5p. A shell may have gaps between its marks, so its centre is a mean and needn't be a level. Weight in a distant band can pull a mark far out, and the centre too.", "Densities of states are of both spins, and are converged to about 5%, except beside narrow peaks and in dips. Those at the Fermi level are averaged over about 0.1 eV, so beside a steep edge they take in its tail.", "The rest of the states lies in shells that aren't named, such as most elements' outer s, or in no orbital, as between the atoms. Most metals' empty p shells aren't projected on, so their neighbours' counts and shares take in part of that weight.", "These states are calculated without spin–orbit coupling, which would split In 5p."], "values": {"filled_shells": {"Rh 4d": {"electrons_per_atom": 8.6, "centre_eV": -1.59, "lower_mark_eV": -3.4, "upper_mark_eV": -0.6}, "Pd 4d": {"electrons_per_atom": 9.4, "centre_eV": -2.78, "lower_mark_eV": -3.9, "upper_mark_eV": -1.3}, "In 5s": {"electrons_per_atom": 1.1, "centre_eV": -5.98, "lower_mark_eV": -7.3, "upper_mark_eV": -1.7}, "In 5p": {"electrons_per_atom": 2.1, "centre_eV": -2.93, "lower_mark_eV": -4.6, "upper_mark_eV": -0.7}}, "states_at_the_fermi_level_per_eV_per_atom": 0.26, "mean_states_per_eV_per_atom_in_ranges_from_the_fermi_level": {"−1.5 to 0 eV": 1.11, "−0.3 to 0 eV": 0.44, "0 to 0.3 eV": 0.18, "0 to 1.5 eV": 0.28}, "shares_at_the_fermi_level_percent": {"Rh 4d": 45, "In 5p": 24, "Pd 4d": 14, "In 5s": 5, "the rest": 12}, "states_at_the_fermi_level_per_eV_per_atom_of_its_element": {"Rh 4d": 0.47, "Pd 4d": 0.14, "In 5s": 0.055, "In 5p": 0.25}}, "structure": {"cell": {"a": 6.218}, "sites": [["Li", "4a", 0, 0, 0], ["Rh", "4c", 0.25, 0.25, 0.25], ["Pd", "4d", 0.75, 0.75, 0.75], ["In", "4b", 0.5, 0.5, 0.5]], "relaxed_in": "r²SCAN", "starting_structure": "a calculated one from the Open Quantum Materials Database"}, "ground_state": {"method": "r²SCAN", "program": "our DFT code", "energy_above_hull_meV_per_atom": 0, "magnetic_order": "none"}, "notes_on_the_results": {"notes": ["Within 1.5 eV of the Fermi level the density of states, per eV and atom and averaged over about 0.1 eV, is highest (2.82) at −1.05 eV. It stays above half of that from −1.23 to −0.88 eV. Within 1.5 eV of the Fermi level it is lowest (0.15) at +0.45 eV."]}, "run_times": {"this_property": ["Our DFT code, r²SCAN single point with density of states (4 atoms, 10×10×10 k-mesh, 18×18×18 k-mesh for the density of states): 32 s on 4 vCPUs (Intel Xeon)."]}}